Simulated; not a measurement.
{"series": "AlN with n Mg on cation sites and n Sn on cation sites, in a cell of 48 formula units, stress-free", "what_changes": "the number n", "about": "These values are gathered from the members' own records, and the series may have further members that aren't given here. A pair of members is compared in the methods that have both. The methods disagree on it if two put it in opposite orders, each by more than any stated margin, and it's otherwise too close to tell if one is within that margin. Signs are counted likewise. A percentage is null where the mean size is within the margin. Agreement between methods doesn't show that they're right.", "quantities": [{"quantity": "the rock salt phase's energy over the wurtzite phase's, in meV per formula unit", "methods_and_checks": ["DFT, from structures that the learned potential PET-MAD proposed. Each semilocal functional has its own relaxations, and any other method is a single point on those of r²SCAN+rVV10. Rock salt's cations are always quasi-random. The nearest checks against measurements follow, for r²SCAN+rVV10. The dopant's share past which rock salt is lower than wurtzite, against where it first appears in films: 33% off on 4 values (mark 25%). This missed our marks. It's 49% against 35 to 40% in AlScN, 37% against 58% in ZnMgO, and 19% against 30% in AlCrN."], "members": [{"member": "n = 0 (Al48N48)", "r²SCAN+rVV10": 300.9, "r²SCAN": 342.2, "PBEsol": 208.7, "LDA": 194.0, "HSE06": 290.4, "RPA@r²SCAN": 313.4}, {"member": "n = 2 (Al44Mg2Sn2N48)", "r²SCAN+rVV10": 317.5, "r²SCAN": 359.5, "PBEsol": 231.7, "LDA": 218.6, "HSE06": 313.1}, {"member": "n = 4 (Al40Mg4Sn4N48)", "r²SCAN+rVV10": 301.2, "r²SCAN": 343.9, "PBEsol": 223.6, "LDA": 211.0, "HSE06": 302.8}, {"member": "n = 6 (Al36Mg6Sn6N48)", "r²SCAN+rVV10": 287.6, "r²SCAN": 331.4, "PBEsol": 217.7, "LDA": 205.0, "HSE06": 295.9}, {"member": "n = 8 (Al32Mg8Sn8N48)", "r²SCAN+rVV10": 280.1, "r²SCAN": 324.9, "PBEsol": 217.3, "LDA": 204.8, "HSE06": 295.5}, {"member": "n = 12 (Al24Mg12Sn12N48)", "r²SCAN+rVV10": 231.5, "r²SCAN": 277.7, "PBEsol": 185.0, "LDA": 172.6, "HSE06": 259.9}], "agreement": {"margin": 2.0, "all methods": {"on_each_member's_sign": {"agree": 6, "disagree": 0}, "on_each_pair's_order": {"agree": 11, "disagree": 2, "too_close_to_tell": 2}}, "r²SCAN against r²SCAN+rVV10": {"on_each_member's_sign": {"agree": 6, "disagree": 0}, "on_each_pair's_order": {"agree": 14, "disagree": 0, "too_close_to_tell": 1}, "mean_difference": 43.5, "mean_absolute_difference_as_percent_of_the_mean_size": 15.2, "mean_absolute_difference_in_changes_between_members_as_percent_of_their_mean_size": 6.7}, "PBEsol against r²SCAN+rVV10": {"on_each_member's_sign": {"agree": 6, "disagree": 0}, "on_each_pair's_order": {"agree": 11, "disagree": 2, "too_close_to_tell": 2}, "mean_difference": -72.5, "mean_absolute_difference_as_percent_of_the_mean_size": 25.3, "mean_absolute_difference_in_changes_between_members_as_percent_of_their_mean_size": 60.2}, "LDA against r²SCAN+rVV10": {"on_each_member's_sign": {"agree": 6, "disagree": 0}, "on_each_pair's_order": {"agree": 11, "disagree": 2, "too_close_to_tell": 2}, "mean_difference": -85.5, "mean_absolute_difference_as_percent_of_the_mean_size": 29.8, "mean_absolute_difference_in_changes_between_members_as_percent_of_their_mean_size": 62.9}, "HSE06 against r²SCAN+rVV10": {"on_each_member's_sign": {"agree": 6, "disagree": 0}, "on_each_pair's_order": {"agree": 11, "disagree": 2, "too_close_to_tell": 2}, "mean_difference": 6.47, "mean_absolute_difference_as_percent_of_the_mean_size": 4.0, "mean_absolute_difference_in_changes_between_members_as_percent_of_their_mean_size": 51.4}}}, {"quantity": "the wurtzite phase's gap, in eV", "methods_and_checks": ["DFT, from structures that the learned potential PET-MAD proposed. Each semilocal functional has its own relaxations, and any other method is a single point on those of r²SCAN+rVV10. The gap counts a defect's level. The nearest checks against measurements follow. The HSE06 gap, against AlScN, AlBN, AlYN and ZnMgO films: 12% off on 13 values (mark 10%); the changes are 39% off; 7 of 8 go the right way. This missed our marks."], "members": [{"member": "n = 0 (Al48N48)", "r²SCAN+rVV10": 4.89, "r²SCAN": 4.9, "PBEsol": 4.11, "LDA": 4.42, "HSE06": 5.63, "G₀W₀@r²SCAN": 6.42}, {"member": "n = 2 (Al44Mg2Sn2N48)", "r²SCAN+rVV10": 3.88, "r²SCAN": 3.88, "PBEsol": 3.23, "LDA": 3.43, "HSE06": 4.71}, {"member": "n = 4 (Al40Mg4Sn4N48)", "r²SCAN+rVV10": 2.88, "r²SCAN": 2.88, "PBEsol": 2.33, "LDA": 2.48, "HSE06": 3.73}, {"member": "n = 6 (Al36Mg6Sn6N48)", "r²SCAN+rVV10": 2.01, "r²SCAN": 2.01, "PBEsol": 1.53, "LDA": 1.66, "HSE06": 2.85}, {"member": "n = 8 (Al32Mg8Sn8N48)", "r²SCAN+rVV10": 1.9, "r²SCAN": 1.9, "PBEsol": 1.42, "LDA": 1.56, "HSE06": 2.72}, {"member": "n = 12 (Al24Mg12Sn12N48)", "r²SCAN+rVV10": 1.29, "r²SCAN": 1.3, "PBEsol": 0.88, "LDA": 1.01, "HSE06": 2.06}], "agreement": {"margin": 0.03, "all methods": {"on_each_member's_sign": {"agree": 6, "disagree": 0}, "on_each_pair's_order": {"agree": 15, "disagree": 0}}, "r²SCAN against r²SCAN+rVV10": {"on_each_member's_sign": {"agree": 6, "disagree": 0}, "on_each_pair's_order": {"agree": 15, "disagree": 0}, "mean_difference": 0.00333, "mean_absolute_difference_as_percent_of_the_mean_size": 0.1, "mean_absolute_difference_in_changes_between_members_as_percent_of_their_mean_size": 0.3}, "PBEsol against r²SCAN+rVV10": {"on_each_member's_sign": {"agree": 6, "disagree": 0}, "on_each_pair's_order": {"agree": 15, "disagree": 0}, "mean_difference": -0.558, "mean_absolute_difference_as_percent_of_the_mean_size": 19.9, "mean_absolute_difference_in_changes_between_members_as_percent_of_their_mean_size": 9.8}, "LDA against r²SCAN+rVV10": {"on_each_member's_sign": {"agree": 6, "disagree": 0}, "on_each_pair's_order": {"agree": 15, "disagree": 0}, "mean_difference": -0.382, "mean_absolute_difference_as_percent_of_the_mean_size": 13.6, "mean_absolute_difference_in_changes_between_members_as_percent_of_their_mean_size": 5.4}, "HSE06 against r²SCAN+rVV10": {"on_each_member's_sign": {"agree": 6, "disagree": 0}, "on_each_pair's_order": {"agree": 15, "disagree": 0}, "mean_difference": 0.808, "mean_absolute_difference_as_percent_of_the_mean_size": 28.8, "mean_absolute_difference_in_changes_between_members_as_percent_of_their_mean_size": 3.1}}}, {"quantity": "the barrier to uniform reversal by the layered hexagonal structure, in meV per formula unit", "methods_and_checks": ["DFT, from structures that the learned potential PET-MAD proposed. Each semilocal functional has its own relaxations, and any other method is a single point on those of r²SCAN+rVV10. A barrier is its top over the starting state, so it leaves out the larger climb from any lower structure on the way. Barriers have no measured values. The nearest checks against measurements follow, for r²SCAN+rVV10. The steepest slope of a uniform reversal's energy against its polarisation, in stress-free cells, against alloy films' coercive fields: 4.0 times as large on 9 values (mark 50%). This missed our marks. In clamped AlScN it's 6 times. Films switch by nuclei and moving walls. That slope's relative changes, against those of coercive fields: the changes are 39% off; 12 of 14 go the right way. This met our marks."], "members": [{"member": "n = 0 (Al48N48)", "r²SCAN+rVV10": 226.2, "r²SCAN": 234.8, "PBEsol": 194.5, "LDA": 194.1, "HSE06": 223.6, "RPA@r²SCAN": 243.0}, {"member": "n = 2 (Al44Mg2Sn2N48)", "r²SCAN+rVV10": 227.2, "r²SCAN": 236.2, "PBEsol": 197.1, "LDA": 196.6, "HSE06": 225.8}, {"member": "n = 4 (Al40Mg4Sn4N48)", "r²SCAN+rVV10": 216.4, "r²SCAN": 226.1, "PBEsol": 188.7, "LDA": 187.4, "HSE06": 216.4}, {"member": "n = 6 (Al36Mg6Sn6N48)", "r²SCAN+rVV10": 214.8, "r²SCAN": 224.6, "PBEsol": 188.5, "LDA": 187.3, "HSE06": 216.0}, {"member": "n = 8 (Al32Mg8Sn8N48)", "r²SCAN+rVV10": 221.3, "r²SCAN": 231.2, "PBEsol": 196.1, "LDA": 195.5, "HSE06": 224.2}, {"member": "n = 12 (Al24Mg12Sn12N48)", "r²SCAN+rVV10": 203.0, "r²SCAN": 213.2, "PBEsol": 182.1, "LDA": 181.5, "HSE06": 209.0}], "agreement": {"margin": 2.0, "all methods": {"on_each_member's_sign": {"agree": 6, "disagree": 0}, "on_each_pair's_order": {"agree": 11, "disagree": 0, "too_close_to_tell": 4}}, "r²SCAN against r²SCAN+rVV10": {"on_each_member's_sign": {"agree": 6, "disagree": 0}, "on_each_pair's_order": {"agree": 13, "disagree": 0, "too_close_to_tell": 2}, "mean_difference": 9.53, "mean_absolute_difference_as_percent_of_the_mean_size": 4.4, "mean_absolute_difference_in_changes_between_members_as_percent_of_their_mean_size": 6.7}, "PBEsol against r²SCAN+rVV10": {"on_each_member's_sign": {"agree": 6, "disagree": 0}, "on_each_pair's_order": {"agree": 11, "disagree": 0, "too_close_to_tell": 4}, "mean_difference": -27.0, "mean_absolute_difference_as_percent_of_the_mean_size": 12.4, "mean_absolute_difference_in_changes_between_members_as_percent_of_their_mean_size": 43.8}, "LDA against r²SCAN+rVV10": {"on_each_member's_sign": {"agree": 6, "disagree": 0}, "on_each_pair's_order": {"agree": 11, "disagree": 0, "too_close_to_tell": 4}, "mean_difference": -27.8, "mean_absolute_difference_as_percent_of_the_mean_size": 12.7, "mean_absolute_difference_in_changes_between_members_as_percent_of_their_mean_size": 43.0}, "HSE06 against r²SCAN+rVV10": {"on_each_member's_sign": {"agree": 6, "disagree": 0}, "on_each_pair's_order": {"agree": 11, "disagree": 0, "too_close_to_tell": 4}, "mean_difference": 1.02, "mean_absolute_difference_as_percent_of_the_mean_size": 1.1, "mean_absolute_difference_in_changes_between_members_as_percent_of_their_mean_size": 35.7}}}, {"quantity": "the barrier on the lowest free path found, in meV per formula unit", "methods_and_checks": ["DFT, from structures that the learned potential PET-MAD proposed. Each semilocal functional has its own relaxations, and any other method is a single point on those of r²SCAN+rVV10. A barrier is its top over the starting state, so it leaves out the larger climb from any lower structure on the way. On a free path the rows of atoms needn't reverse in step, so its barrier depends on the cell's size. The main method is r²SCAN+rVV10. The other methods have only the saddle that is highest in the main one. Barriers have no measured values. The nearest checks against measurements follow, for r²SCAN+rVV10. The steepest slope of a uniform reversal's energy against its polarisation, in stress-free cells, against alloy films' coercive fields: 4.0 times as large on 9 values (mark 50%). This missed our marks. In clamped AlScN it's 6 times. Films switch by nuclei and moving walls. That slope's relative changes, against those of coercive fields: the changes are 39% off; 12 of 14 go the right way. This met our marks."], "members": [{"member": "n = 0 (Al48N48)", "r²SCAN+rVV10": 95.0, "r²SCAN": 91.4, "PBEsol": 92.5, "LDA": 96.0, "HSE06": 92.0}, {"member": "n = 2 (Al44Mg2Sn2N48)", "r²SCAN+rVV10": 86.8, "r²SCAN": 83.1, "PBEsol": 84.8, "LDA": 88.4, "HSE06": 83.7}, {"member": "n = 4 (Al40Mg4Sn4N48)", "r²SCAN+rVV10": 86.6, "r²SCAN": 83.2, "PBEsol": 84.1, "LDA": 87.3, "HSE06": 83.4}, {"member": "n = 6 (Al36Mg6Sn6N48)", "r²SCAN+rVV10": 75.4, "r²SCAN": 72.0, "PBEsol": 72.8, "LDA": 75.8, "HSE06": 71.6}, {"member": "n = 8 (Al32Mg8Sn8N48)", "r²SCAN+rVV10": 74.4, "r²SCAN": 71.8, "PBEsol": 71.0, "LDA": 73.8, "HSE06": 71.7}, {"member": "n = 12 (Al24Mg12Sn12N48)", "r²SCAN+rVV10": 82.5, "r²SCAN": 78.8, "PBEsol": 79.1, "LDA": 82.0, "HSE06": 77.1}], "agreement": {"margin": 2.0, "all methods": {"on_each_member's_sign": {"agree": 6, "disagree": 0}, "on_each_pair's_order": {"agree": 13, "disagree": 0, "too_close_to_tell": 2}}, "r²SCAN against r²SCAN+rVV10": {"on_each_member's_sign": {"agree": 6, "disagree": 0}, "on_each_pair's_order": {"agree": 13, "disagree": 0, "too_close_to_tell": 2}, "mean_difference": -3.4, "mean_absolute_difference_as_percent_of_the_mean_size": 4.1, "mean_absolute_difference_in_changes_between_members_as_percent_of_their_mean_size": 4.7}, "PBEsol against r²SCAN+rVV10": {"on_each_member's_sign": {"agree": 6, "disagree": 0}, "on_each_pair's_order": {"agree": 13, "disagree": 0, "too_close_to_tell": 2}, "mean_difference": -2.73, "mean_absolute_difference_as_percent_of_the_mean_size": 3.3, "mean_absolute_difference_in_changes_between_members_as_percent_of_their_mean_size": 6.9}, "LDA against r²SCAN+rVV10": {"on_each_member's_sign": {"agree": 6, "disagree": 0}, "on_each_pair's_order": {"agree": 13, "disagree": 0, "too_close_to_tell": 2}, "mean_difference": 0.433, "mean_absolute_difference_as_percent_of_the_mean_size": 1.0, "mean_absolute_difference_in_changes_between_members_as_percent_of_their_mean_size": 11.2}, "HSE06 against r²SCAN+rVV10": {"on_each_member's_sign": {"agree": 6, "disagree": 0}, "on_each_pair's_order": {"agree": 13, "disagree": 0, "too_close_to_tell": 2}, "mean_difference": -3.53, "mean_absolute_difference_as_percent_of_the_mean_size": 4.2, "mean_absolute_difference_in_changes_between_members_as_percent_of_their_mean_size": 11.3}}}, {"quantity": "the polarisation that reverses by the layered hexagonal structure, in μC/cm²", "methods_and_checks": ["DFT, from structures that the learned potential PET-MAD proposed. Each semilocal functional has its own relaxations, and any other method is a single point on those of r²SCAN+rVV10. The nearest checks against measurements follow, for r²SCAN+rVV10. The polarisation, against the remanent one of AlScN, AlBN, AlYN, AlGdN, GaScN and ZnMgO films: 7% off on 15 values (mark 10%); the changes are 37% off; 6 of 6 go the right way. This met our marks."], "members": [{"member": "n = 0 (Al48N48)", "r²SCAN+rVV10": 135.0, "r²SCAN": 134.7, "PBEsol": 133.8, "LDA": 136.0}, {"member": "n = 2 (Al44Mg2Sn2N48)", "r²SCAN+rVV10": 132.7, "r²SCAN": 132.5, "PBEsol": 131.7, "LDA": 133.8}, {"member": "n = 4 (Al40Mg4Sn4N48)", "r²SCAN+rVV10": 129.9, "r²SCAN": 129.6, "PBEsol": 128.9, "LDA": 131.0}, {"member": "n = 6 (Al36Mg6Sn6N48)", "r²SCAN+rVV10": 127.6, "r²SCAN": 127.4, "PBEsol": 126.8, "LDA": 128.9}, {"member": "n = 8 (Al32Mg8Sn8N48)", "r²SCAN+rVV10": 126.6, "r²SCAN": 126.3, "PBEsol": 125.9, "LDA": 128.0}, {"member": "n = 12 (Al24Mg12Sn12N48)", "r²SCAN+rVV10": 121.3, "r²SCAN": 121.1, "PBEsol": 120.8, "LDA": 122.9}], "agreement": {"margin": 0.3, "all methods": {"on_each_member's_sign": {"agree": 6, "disagree": 0}, "on_each_pair's_order": {"agree": 15, "disagree": 0}}, "r²SCAN against r²SCAN+rVV10": {"on_each_member's_sign": {"agree": 6, "disagree": 0}, "on_each_pair's_order": {"agree": 15, "disagree": 0}, "mean_difference": -0.25, "mean_absolute_difference_as_percent_of_the_mean_size": 0.2, "mean_absolute_difference_in_changes_between_members_as_percent_of_their_mean_size": 1.0}, "PBEsol against r²SCAN+rVV10": {"on_each_member's_sign": {"agree": 6, "disagree": 0}, "on_each_pair's_order": {"agree": 15, "disagree": 0}, "mean_difference": -0.867, "mean_absolute_difference_as_percent_of_the_mean_size": 0.7, "mean_absolute_difference_in_changes_between_members_as_percent_of_their_mean_size": 5.2}, "LDA against r²SCAN+rVV10": {"on_each_member's_sign": {"agree": 6, "disagree": 0}, "on_each_pair's_order": {"agree": 15, "disagree": 0}, "mean_difference": 1.25, "mean_absolute_difference_as_percent_of_the_mean_size": 1.0, "mean_absolute_difference_in_changes_between_members_as_percent_of_their_mean_size": 4.6}}}]}